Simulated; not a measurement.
{"formula": "BiFe2I8", "space_group": "Cm", "property": "magnetic ground state among collinear orders", "method": {"name": "r²SCAN+U+rVV10 (U = 2.5 eV on Fe)", "program": "dft", "known_error": "On oxides and halides with a U in our tests, it told rightly whether a magnet has a net moment or is an antiferromagnet in 158 of 184, missed measured ordered moments by 0.3 μB on average, and gave an order to 10 of 11 that really have none. Its competing phases and elements may have used any of our builds. Put on one zero, their energies agreed within 0.13 meV per atom in nine of ten, but about one magnetic run in fifty ended in another state."}, "notes": ["The moments are spins alone, and a site's is that within a sphere whose radius is about 0.4 of its atom's shortest bond.", "A label such as Fe1 counts that element's sites, in the structure's order.", "The values with spin–orbit coupling rest on a further run, with no atom moved and the spins started along c. All the others leave it out.", "In our tests on five chlorides and bromides, the gap in r²SCAN with a U was up to 1.5 eV too narrow.", "With spin–orbit coupling a gap in r²SCAN+U+rVV10 is usually too narrow, so it needn't be nearer the real one than the gap without.", "With a U, an order of the d orbitals can distort a crystal far more than it really does."], "caution": "Some of these results are doubtful; see the notes after them.", "structure": {"cell": {"a": 14.969, "b": 8.525, "c": 7.004, "beta": 92.92}, "sites": [["Bi", "2a", 0, 0, 0], ["Fe", "2a", 0.1764, 0, 0.6259], ["Fe", "2a", 0.8183, 0, 0.3905], ["I", "2a", 0.1728, 0, 0.2441], ["I", "2a", 0.3384, 0, 0.7568], ["I", "2a", 0.6579, 0, 0.2688], ["I", "2a", 0.8129, 0, 0.7578], ["I", "4b", 0.0783, 0.2448, 0.7507], ["I", "4b", 0.4045, 0.2578, 0.269]], "relaxed_in": "r²SCAN+U+rVV10 (U = 2.5 eV on Fe)", "starting_structure": "a calculated one from the Alexandria database"}, "values": {"magnetic_order": "antiferromagnetic", "kind_of_order_is_decided_in_this_method": true, "net_moment_μB_per_formula_unit": 0.0, "site_moments_μB": {"Fe1": [3.54, -3.54], "Fe2": [3.8, -3.8], "I4": [0.11, -0.11], "I2": [0.04, -0.04], "I3": [0.16, -0.16], "I6": [0.11, -0.11]}, "with_spin_orbit": {"sizes_of_spin_moments_μB": {"Fe": {"from": 3.53, "to": 3.78}, "I": {"from": 0.02, "to": 0.15}}}, "without_it_on_the_same_k_points": {"sizes_of_spin_moments_μB": {"Fe": {"from": 3.54, "to": 3.8}, "I": {"from": 0.02, "to": 0.16}}}, "list_of_orders": [{"order": "the ground state's order (spins opposed in all of the Fe1–Fe2 pairs at 5.07 Å, none at 5.52 Å and none of the Fe1–Fe1 pairs at 7.01 Å)", "energy_meV_per_magnetic_atom": -10.3}, {"order": "spins opposed in none of the Fe1–Fe2 pairs at 5.07 Å, all at 5.52 Å and all of the Fe1–Fe1 pairs at 7.01 Å", "energy_meV_per_magnetic_atom": -9.1}, {"order": "spins opposed in all of the Fe1–Fe2 pairs at 5.07 Å, all at 5.52 Å and none of the Fe1–Fe1 pairs at 7.01 Å", "energy_meV_per_magnetic_atom": -7.8}, {"order": "parallel spins", "energy_meV_per_magnetic_atom": 0}]}, "ground_state": {"method": "r²SCAN+U+rVV10", "program": "dft", "energy_above_hull_meV_per_atom": 84}, "notes_on_the_results": {"notes": ["By their coarse meshes of k-points, the list's energies can be several meV off.", "The crystal's relaxation began in space group C2/m with 11 atoms in the primitive cell, and didn't keep that symmetry.", "Spins are opposed in all of the Fe1–Fe2 pairs at 5.07 Å and in none at 5.53 Å. The spins form alternating (010) layers, 4.3 Å apart.", "This is the lowest state found from 18 collinear starts. The list's distances and energies, per Fe, are from rougher runs with fewer k-points, on the structure relaxed from parallel spins. With the two compared states relaxed and with the full k-points, this state lies 10.7 meV per Fe below parallel spins. The list leaves out further states, from −7.6 up.", "The electrons with a U may settle in several states, and this is the lowest that a search found in this cell. The orbitals with a U have less symmetry than the starting structure, and the atoms were free to follow. A run that starts from free atoms' orbitals, with high parallel spins, ends instead in a metal. That lies 12 meV per atom above the lowest state that a search of the orbitals finds, with both on a starting guess that a learned potential had relaxed and DFT hadn't.", "The ground state's band edges weren't searched for again with spin–orbit coupling, so its gap with that may be too wide."]}}